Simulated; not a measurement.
{"formula": "Cu(PF6)F", "space_group": "Imma", "property": "lattice thermal conductivity", "of": {"temperature_K": 300}, "method": {"name": "the phonons' Boltzmann equation with three-phonon, four-phonon and isotope scattering but none by spins, and wave-like tunnelling between branches, on forces from r²SCAN", "program": "The DFT code, phono3py 4.13 and FourPhonon 1.3, with our own scripts for the force constants", "known_error": "In our tests near 300 K, some in PBEsol, crystals that were too anharmonic for this method or had imaginary modes came out at 0.3 to 4 times the measured value."}, "notes": ["The crystal is taken as perfectly ordered, and any mixing of its elements on one kind of site, as in a solid solution, would usually lower the conductivity, and greatly if their masses differ widely.", "The forces are those of the antiferromagnetic state that was calculated, at 0 K. Heat that the spins carry is left out, and so is their scattering of phonons. That scattering would lower the lattice's part, above all where the spins are disordered. In our test at 300 K, MnF₂, MnO and MnTe, and NiO and Fe₂O₃ with a U, came out at 0.7 to 1.4 times their measured conductivities, but Cr₂O₃ at 3.4 times.", "An element's sites are numbered in the order in which the structure lists them.", "Wavevectors q are in the reciprocal axes of the conventional cell.", "The remaining notes are on the crystal's structure and ground state.", "r²SCAN can choose the wrong magnetic order, or give one to a crystal that really has none."], "caution": "Some of these results are doubtful; see the notes after them.", "structure": {"cell": {"a": 6.822, "b": 10.379, "c": 6.583}, "sites": [["Cu", "4c", 0.25, 0.25, 0.25], ["P", "4a", 0, 0, 0], ["F", "4e", 0, 0.25, 0.3534], ["F", "8h", 0, -0.0212, 0.2372], ["F", "16j", 0.1704, 0.1106, 1.0235]], "relaxed_in": "r²SCAN", "starting_structure": "a calculated one from the Open Quantum Materials Database"}, "values": {"conductivity_W_per_m_K": null}, "ground_state": {"method": "r²SCAN", "program": "dft", "energy_above_hull_meV_per_atom": 18, "magnetic_order": "antiferromagnetic"}, "notes_on_the_results": {"notes": ["The conductivity isn't settled, since the calculation gives its phonons a mean width of 14.0% of their frequencies, which is too wide for the method, whose limit is 8%. That width may be the method's error, since the crystal has stiff bonds, with phonons up to 982 cm⁻¹, and where such bonds swing, as in a molecular ion, this method can overstate four-phonon scattering. Without four-phonon scattering, whose calculated rates are unsure once they are so high, the mean width would be 4.0%. The fitted force constants give no imaginary phonon.", "The solution itself came to 1.03 W/(m K), as a mean over directions. That and the figures below may be far off, and count as no values. In our tests, crystals that were too anharmonic mostly came out at 0.4 to 0.9 times their measured conductivities, but CuI at 4 times. The force constants were fitted to the forces in 78 randomly displaced supercells, with Born charges found by perturbation theory with PBEsol+U, on the crystal as relaxed in that, with a U of 7 eV on Cu.", "By direction, the solution came to 1.38 W/(m K) along a, 1.08 along b and 0.62 along c.", "The heat capacity is 2.34 MJ/(m³ K). In displacements as large as classical thermal motion's, the cubic forces are 13% of the harmonic ones. The strongest bonds set that figure, which says little of a loosely held atom. Over all the modes, most of which carry little heat, the phonons' widths are on average 14.0% of their frequencies, and would be 4.0% without four-phonon scattering. Four-phonon collisions make 38% of the scattering of those that carry the heat.", "Half of the heat is carried by phonons below 130 cm⁻¹, and nine tenths below 550, in a spectrum that reaches 982 and whose widest gap runs from 857 to 925. Half is carried by free paths of over 1.2 nm, in modes that hold 4.4% of the heat capacity. Half is carried by phonons that are faster than 2.1 km/s, and half by those that live longer than 0.61 ps. These medians follow whichever modes still carry the heat, so more scattering can raise them. Those figures are of the mean over directions. In the worst one, half of the heat is carried by modes that hold 0.95% of the heat capacity, and the carriers' velocities have a median component that way of 1.2 km/s, and their lifetimes a median of 0.68 ps. In the best, those are 2.0%, 2.5 km/s and 0.57 ps.", "By frequency, in steps of 100 cm⁻¹ from zero, the shares of the heat are 46, 14, 6, 13, 9, 4, 1 and 5%, with 2% above 800. By branch, counted from the lowest at each wavevector, the first 6 carry 11, 10, 18, 2, 0 and 1%, and the other 48 together 58%.", "These are the 8 modes with the largest shares of the heat on this mesh of 490 wavevectors, each with its number of equivalent wavevectors, its frequency, speed and lifetime, and their joint share: branch 3 at q = (1/7, 0, 0), ×2, 36 cm⁻¹, 4.8 km/s, 5.4 ps, 3.4%; branch 3 at q = (0, 1/5, 0), ×2, 29 cm⁻¹, 4.2 km/s, 7.5 ps, 3.1%; branch 3 at q = (1/7, 0, 1/7), ×4, 40 cm⁻¹, 4.3 km/s, 3.5 ps, 3.0%; branch 3 at q = (1/7, 1/5, 1/7), ×8, 43 cm⁻¹, 3.5 km/s, 2.2 ps, 2.2%; branch 3 at q = (1/7, 1/5, 0), ×4, 39 cm⁻¹, 4.0 km/s, 2.7 ps, 1.9%; branch 3 at q = (0, 1/5, 1/7), ×4, 34 cm⁻¹, 3.5 km/s, 3.2 ps, 1.9%; branch 2 at q = (1/7, 1/5, 0), ×4, 27 cm⁻¹, 3.0 km/s, 3.6 ps, 1.5%; branch 2 at q = (0, 1/5, 0), ×2, 13 cm⁻¹, 1.9 km/s, 9.5 ps, 0.8%. The modes nearest Γ also stand for the longer waves that the mesh misses, so their shares, and those of the lowest frequencies, depend on the mesh. The four-phonon rates are sampled at random, so the lifetime and share of a mode that is scattered mostly that way can be far off.", "It would be 64% higher without four-phonon scattering, the same with one isotope of each element, and 2% lower by relaxation times, which treat every collision as resisting the flow. Tunnelling between modes gives 49% of it, or 0.50 W/(m K), which is left out of the shares of the heat above. Our own correction for the longest sound waves, which phono3py's mesh samples poorly, gives 4% of the conductivity. In grains of 100 nm, whose walls scatter every phonon, it is 1.00 W/(m K), or 97% as much. That includes 0.51 W/(m K) of tunnelling, which was calculated again with the walls' scattering added to the modes' widths. Of the heat in those grains, tunnelling aside, half is carried below 144 cm⁻¹ and nine tenths below 560, and the lowest three branches carry 36%. With tunnelling, the conductivity within such a grain is 1.34 W/(m K) along a, 1.05 along b and 0.62 along c. Tunnelling isn't calculated again for the mean values without four-phonon scattering and with one isotope of each element, but is held at 0.50 W/(m K).", "By the fitted force constants, the lowest optical mode at Γ is 51 cm⁻¹, with 100% of its kinetic energy on F (77% on F3 and 23% on F2); and the lowest mode of the waves that double the cell, at q = (1/2, 0, 1/2), is 24 cm⁻¹, moving the atoms mostly along b, with 72% of its kinetic energy on F (45% on F3 and 22% on F2), 17% on P and 11% on Cu. Under 40 cm⁻¹ the fit can be off by tens of cm⁻¹, and can hide a weak instability. A mode can be low because its atoms are heavy, so these shares needn't show which atom is held most loosely.", "At 300 K its phonons are strongly damped. Heat then also shifts their frequencies, which is left out, and can change the value by a third or more. The widths and the four-phonon share may be too high, and the conductivity too low, since the crystal has stiff bonds, with phonons up to 982 cm⁻¹, and where such bonds swing, as in a molecular ion, this method can overstate four-phonon scattering.", "In its harmonic spectrum, by frozen waves, a mode at Γ or on the zone's boundary is too soft, beside the calculation's noise, to be sure of its frequency or that it's real.", "The remaining notes are on the crystal's structure and ground state.", "The crystal's relaxation moved far from the starting structure.", "Without a U, the gap in r²SCAN of a compound with moments on an open d shell can be several times too narrow."]}, "run_times": {"this_property": ["Drawing of randomly displaced supercells: 2 s on 4 vCPUs (Intel Xeon).", "r²SCAN single point, 82 runs (spin-polarised): from 9 s (54 atoms, 9 k-points) to 84 s (90 atoms, 16 k-points) on 16 vCPUs, summing to 44 min.", "PBEsol+U single point, 4 runs (18 atoms, spin-polarised): from 12 s (48 k-points) to 35 s (3×3×3 k-mesh, light settings) on 4 vCPUs, summing to 96 s.", "PBEsol+U single point (18 atoms, 180 k-points, spin-polarised): 15 s on 16 vCPUs (AMD EPYC).", "PBEsol+U search for the lowest filling of the orbitals, 2 runs (18 atoms, 16 k-points, spin-polarised, light settings): 21 to 28 s each on 4 vCPUs.", "PBEsol+U relaxation, 2 runs (18 atoms, 48 k-points, spin-polarised): 10 s (2 steps) and 17 s (8 steps) on 16 vCPUs (AMD EPYC).", "PBEsol+U single point with band energies, 3 runs (18 atoms, 180 k-points, spin-polarised): from 17 s (bands at 60 k-points) to 28 s (bands at 87 k-points) on 16 vCPUs, summing to 66 s.", "PBEsol+U DFPT permittivity and Born charges with their ground state (18 atoms, 48 k-points, further k-points of its own for the field's response, spin-polarised): 43 s on 16 vCPUs (AMD EPYC).", "phono3py and FourPhonon, phonon Boltzmann transport with three-phonon scattering and randomly sampled four-phonon processes, after a fit of force constants to given forces (18 atoms, 490 three-phonon q-points): 4.7 min on 16 vCPUs (AMD EPYC).", "Together these used 14 vCPU-hours."]}}